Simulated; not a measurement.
{"formula": "BaCe2ZnP4", "space_group": "Cmcm", "property": "refractive index and optical absorption", "method": {"name": "r²SCAN+rVV10 by independent particles, moved to HSE06's gap, without excitons, local fields, phonons or spin–orbit coupling", "program": "dft", "known_error": "In our tests on 54 crystals with direct gaps over 1.2 eV, it missed the refractive index measured below the gap by 3% on average, while Abbe numbers were about a quarter too high, and absorption near the edge was often only half the measured."}, "notes": ["r²SCAN+rVV10 misplaces the f levels of Ce, so the transitions from or to them are unreliable.", "The onsets share the error of HSE06's gap. In our three tests on gaps that end in an empty f level, HSE06 without spin–orbit coupling lay 0 to 1.1 eV above the measured optical gap.", "Coordinates of k are in the reciprocal axes of the conventional cell.", "The remaining notes are on the crystal's structure and ground state.", "r²SCAN leaves the 4f electron of trivalent Ce at the Fermi level, which can make an insulator a metal. A partly filled 4f shell has several states in r²SCAN, and a calculation can end in one that is up to 0.1 eV per atom above the lowest."], "caution": "The crystal's structure or ground state is in some doubt; see the notes after the results.", "values": {"refractive_index_at_long_wavelengths": 3.78, "electronic_permittivity": 14.3, "refractive_index_at_589_nm": 3.76, "refractive_index_at_589_nm_by_polarisation": {"along a": 4.01, "along b": 3.34, "along c": 3.89}, "birefringence_at_long_wavelengths": 0.089, "birefringence_at_589_nm": 0.665, "abbe_number": null, "onset_of_direct_absorption_at_1_per_μm_eV": 1.14, "onset_above_band_gap_eV": 0.2, "onset_of_direct_absorption_at_10_per_μm_eV": 1.34, "direct_absorption_at_589_nm_per_μm": 49, "efficiency_of_an_ideal_solar_cell_0.5_μm_thick_by_direct_absorption_percent": 25.4}, "structure": {"cell": {"a": 4.13, "b": 13.932, "c": 13.795}, "sites": [["Ba", "4c", 0, 0.1088, 0.25], ["Ce", "8f", 0, 0.3674, 0.0571], ["Zn", "4c", 0, 0.8414, 0.25], ["P", "4a", 0, 0, 0], ["P", "4c", 0, 0.433, 0.25], ["P", "8f", 0, 0.2599, 0.6125]], "relaxed_in": "r²SCAN+rVV10", "starting_structure": "a calculated one from the Alexandria database"}, "ground_state": {"method": "r²SCAN+rVV10", "program": "dft", "energy_above_hull_meV_per_atom": 45, "magnetic_order": "none"}, "notes_on_the_results": {"notes": ["Every transition is moved up by 0.30 eV, which makes the least direct gap 0.99 eV, as in HSE06. The band gap in HSE06 is 0.93 eV, and without phonons nothing is absorbed between the two.", "The transition across r²SCAN+rVV10's least direct gap, at a point near k = (0, 1, 0.24), is forbidden or nearly so: its Kane energy 2|p|²/m is under 0.01 eV. The first transition at that point whose mean Kane energy is 1 eV or more lies 0.50 eV higher.", "The polarisations' onsets lie close together: their spread, from where one reaches 1 per μm to where all do, is 0.07 eV.", "Up to 8 eV, the mean ε₂, smoothed by 0.1 eV, has peaks of 16 at 1.7 eV and 11 at 3.8 eV.", "Light of 589 nm lies above the direct gap, so the index there is the real part of a complex one, which we haven't tested and which can change fast with the wavelength. The mean index doesn't rise from 656 nm to 486, where it is 3.81 and 2.74, so it has no Abbe number.", "Sunlight (AM1.5G) offers 51.6 mA/cm² above the band gap of 0.93 eV, of which a film 500 nm thick on a mirror, with no reflection at its front, absorbs 42.9 by direct transitions. With only the radiative loss of a perfect absorber with that gap, a film's efficiency would be 25.4%.", "The remaining notes are on the crystal's structure and ground state.", "At its size, the gap in r²SCAN+rVV10 is typically 20 to 40% too narrow, by our tests, and can be under half the real one.", "Its Ce comes out tetravalent, with no moment, which is doubtful in a compound without N, O, F or Cl: in our tests Ce was trivalent in all 30 such compounds that had a gap and a measured structure, though most of their formulas ask for that. So the real crystal, if it exists, may have moments on Ce, and then a narrower gap or none, whatever the method's usual error."]}, "run_times": {"this_property": ["HSE06 single point with band energies (16 atoms, 40 k-points, bands at 7 k-points): 5.1 min on 32 vCPUs (Intel Xeon).", "r²SCAN+rVV10 single point with independent-particle optics (16 atoms, 80 k-points, 40-point k-mesh for the optics, 197 bands, k·p interpolation between the k-points): 4.9 min on 4 vCPUs (Intel Xeon).", "r²SCAN+rVV10 single point with independent-particle optics (16 atoms, 80 k-points, 1 k-point for the optics, 82 empty bands): 2.1 min on 4 vCPUs (Intel Xeon).", "Together these used 3.2 vCPU-hours."]}}